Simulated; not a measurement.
{"step": "Hf–O + H₂O → Hf–OH + H–O", "site": "one of the stack's own Hf–O bonds", "place": "1.1 Å into the amorphous SiO₂ from interface 2, the first interface of SiO₂ with HfO₂", "stack": "HfO₂/nitrided SiO₂ on Si(001)", "series": ["the reactions of one bond (at Hf250–O208, one of the stack's own Hf–O bonds) in a stack of HfO₂/nitrided SiO₂ on Si(001), by the reagent", "the step X–Y + H₂O → X–OH + H–Y (X and Y are the bond's own atoms), at the bonds of one interface in a stack of HfO₂/nitrided SiO₂ on Si(001), at interface 2, the first interface of SiO₂ with HfO₂"], "model": "The clean cell has 291 atoms and is 10.9 × 10.9 Å in the plane. It repeats 16 Å of Si, 6 Å of amorphous SiO₂, 11 Å of amorphous HfO₂ and 6 Å of amorphous SiO₂, with no vacuum. The cell is a periodic stack of 16 Å of Si(001), at its own r²SCAN lattice in the plane, and 11 Å of amorphous HfO₂, of about 9.5 g/cm³, with 6 Å of amorphous SiO₂ between them on each side. Each SiO₂ layer was melted with four N atoms (3.4×10¹⁴ cm⁻²) among its 14 Si, and all ended within about 2 Å of the HfO₂, bonded to both Si and Hf. The band edges are taken as the pure oxides'. The channel's two faces have 24 Si–O and 4 Si–H bonds, and 2 Si–Si between their own atoms. The film has just enough oxygen to close every shell. The learned potentials NEP89 and PET-MAD melted the film and cooled it over about 160 ps, with restraints that kept the faces' chosen bonds, the layers and a small dipole, and kept it from crystallising. It was chosen from several such quenches for a clean gap and a weak field in the channel, in r²SCAN. r²SCAN made and undid 72 defects in it, to let it settle, and relaxed its atoms and its period. A real interface has many local structures, and this is only one model.", "method": "Plane-wave PAW DFT in our DFT code, with waves that fade out about a cutoff of 510 eV and end at 561, the one k-point (¼, ¼, ¼) and 0.01 eV of Gaussian smearing. A model of springs sketched routes for this step, with its possible partners and the sides from which they meet. PET-MAD and another learned potential followed those, and proposed 7 routes. The meta-GGA r²SCAN took a single point at each one's top, and relaxed the ends of each, with all atoms free in a fixed lattice. It ran a climbing-image nudged elastic band of five inner images on 2 of them, and the one with about the lowest top is given, with a preference for the named bonds and for low ends. The screened hybrid HSE06 then relaxed that route's ends and band again. The values in the double range-separated hybrid HISS are single points on HSE06's structures. The values in r²SCAN+rVV10 and the GGA RPBE are single points on r²SCAN's structures. The periodic images of each stage's fitted dipole are removed by this study's own model of layered dielectrics. Every functional's start, top and end were solved with a search for lower electronic states. This is one step at one site of one model, and another mechanism can be lower. The energies have no vibrations, tunnelling or temperature.", "known_errors": "Against 10 measured activation energies of H₂'s reaction with dangling bonds and of the H's loss, with zero-point terms, HSE06 was 0.35 eV off on average (16% of their size). That missed our marks, but beat predicting no change between like cases. The others' mean misses were: HISS 0.36 eV (17%), r²SCAN 0.39 eV (18%). At the Si and Ge of a channel, its barriers counted from H₂ in the gas were on average 0.33 eV too low (21%), and its energies to free an H atom 0.48 eV too high (18%). Some of the measured barriers count from H₂ dissolved in the oxide, which could move that first error by 0.1 eV (6%) either way. Those are all in Si, SiGe, SiC or SiO₂, and no other material's, passivant's or step's energy was checked. In 162 cases drawn at random, a wider search from another seed found a top over 0.1 eV lower in r²SCAN for 11, by up to 1.05 eV (65% of its barrier). In 124 cases, VASP's r²SCAN barrier on the same structures differed by 0.01 eV on average (0.9%).", "notes": ["In HSE06 and r²SCAN the end lies under 0.03 eV below the top, and so is hardly a minimum.", "In HSE06, r²SCAN and RPBE the top's final energy lies 0.03 eV under an end's, which stands for it.", "In HISS the top's final energy lies 0.04 eV under an end's, which stands for it."], "conventions": "The reaction energy is the end's less the start's. Each is this route's own local minimum, with the reactants or the products side by side, and their lowest form can lie well under it. Atoms keep their numbers in the clean stack, but for added ones and the site's own H, which follow those, and z runs across the layers. Each near atom is given in one periodic image, so a bond may cross the cell's edge. An IAO charge is an atom's charge in our DFT code's intrinsic atomic orbitals.", "bonds_in_HSE06": {"broken": ["Hf123–O142", "N137–Hf149", "O208–Hf250", "O292–H294"], "formed": ["O121–Hf149", "Hf123–O292", "O208–H294", "Hf250–O292"]}, "barrier_eV": {"HSE06": 2.17, "HISS": 2.18, "r²SCAN": 2.12, "r²SCAN+rVV10": 2.08, "RPBE": 2.39}, "reverse_barrier_eV": {"HSE06": 0.0, "HISS": 0.0, "r²SCAN": 0.0, "r²SCAN+rVV10": 0.0, "RPBE": 0.0}, "reaction_energy_eV": {"HSE06": 2.17, "HISS": 2.18, "r²SCAN": 2.12, "r²SCAN+rVV10": 2.08, "RPBE": 2.39}, "eV over the neutral site alone and H₂O in the gas": {"start": {"HSE06": -0.15, "HISS": -0.21, "r²SCAN": -0.39, "r²SCAN+rVV10": -0.62, "RPBE": 0.23}, "top": {"HSE06": 2.02, "HISS": 1.97, "r²SCAN": 1.72, "r²SCAN+rVV10": 1.46, "RPBE": 2.62}, "end": {"HSE06": 2.02, "HISS": 1.97, "r²SCAN": 1.72, "r²SCAN+rVV10": 1.46, "RPBE": 2.62}}, "agreement_of_the_functionals": {"spread_of_the_barrier": "0.31 eV, or 14% of HSE06's barrier", "all_give_the_reaction_energy_one_sign": true}, "paths": {"HSE06": {"distance_along_it_angstrom": [0.0, 2.68, 3.97, 6.64, 9.24, 11.44, 12.03], "uncorrected_energy_eV": [0.0, 0.1, 0.01, 0.74, 2.04, 2.24, 2.24], "lengths_angstrom": {"O121–Hf149": [3.03, 3.01, 3.02, 2.32, 2.3, 2.29, 2.28], "Hf123–O142": [2.29, 2.34, 2.3, 2.96, 3.27, 3.29, 3.28], "Hf123–O292": [4.13, 3.78, 3.91, 2.79, 2.29, 2.19, 2.19], "N137–Hf149": [2.22, 2.22, 2.22, 3.16, 3.06, 3.14, 3.2], "O208–Hf250": [2.73, 2.79, 2.75, 3.05, 3.25, 3.17, 3.08], "O208–H294": [3.93, 2.59, 3.29, 2.64, 0.98, 0.98, 1.0], "Hf250–O292": [5.03, 3.65, 3.63, 3.3, 2.19, 2.18, 2.18], "O292–H294": [0.96, 0.97, 0.97, 0.96, 1.98, 3.39, 3.35]}}, "r²SCAN": {"distance_along_it_angstrom": [0.0, 2.3, 3.1, 5.12, 7.65, 9.91, 10.86], "uncorrected_energy_eV": [0.0, 0.12, 0.18, 0.69, 1.95, 2.2, 2.18], "lengths_angstrom": {"O121–Hf149": [3.0, 2.97, 2.7, 2.34, 2.33, 2.3, 2.29], "Hf123–O142": [2.28, 2.33, 2.34, 2.93, 3.24, 3.29, 3.27], "Hf123–O292": [4.18, 3.75, 3.77, 2.83, 2.36, 2.2, 2.2], "N137–Hf149": [2.24, 2.24, 2.58, 3.13, 3.02, 3.11, 3.2], "O208–Hf250": [2.67, 2.73, 2.79, 2.98, 3.18, 3.2, 3.05], "O208–H294": [3.92, 2.84, 2.8, 2.82, 1.01, 0.98, 1.01], "Hf250–O292": [5.08, 3.77, 3.65, 3.32, 2.23, 2.19, 2.18], "O292–H294": [0.96, 0.97, 0.97, 0.96, 1.71, 3.34, 3.35]}}}, "hydrogen's_vibrations_in_r²SCAN": {"moving_atoms_with_all_others_held": ["H294"], "harmonic_modes_per_cm": {"start": [362, 1111, 3693], "top": [556, 1158, 3463], "end": [983, 1220, 2841]}, "note": "The top's unstable mode needs atoms that are held here, so it isn't among these, and the top's zero-point term keeps a mode too many.", "zero_point_energy_to_add_eV": {"barrier": {"H": 0.001, "D": 0.0}, "reverse_barrier": {"H": 0.008, "D": 0.006}, "reaction_energy": {"H": -0.008, "D": -0.005}}}, "rates": {"about": "Estimates as (kT/h) exp(−barrier/kT), with any zero-point term above, and with no entropy or tunnelling. They are for atoms that already lie as at that end, so the supply of a reactant isn't in them. A barrier under 0.15 eV has none, nor has a path with no top between its ends, or an end that is held or that lies over a dip. The isotope ratio is from the harmonic partition functions of the modes above. An error of 0.1 eV is a factor of 18 at 125 °C, and of 6 at 400 °C.", "forward at 125 °C": {"log10_per_second": {"HSE06": -14.6, "HISS": -14.7, "r²SCAN": -13.9, "r²SCAN+rVV10": -13.4, "RPBE": -17.3}, "spread_in_decades": 3.9, "rate_over_that_with_D_for_every_moving_H": 1.1}, "forward at 400 °C": {"log10_per_second": {"HSE06": -3.1, "HISS": -3.2, "r²SCAN": -2.7, "r²SCAN+rVV10": -2.4, "RPBE": -4.8}, "spread_in_decades": 2.4, "rate_over_that_with_D_for_every_moving_H": 1.0}}, "electrons_in_HSE06": {"gap of Si, eV": 1.13, "start": {"iao_charges": {"O292": -0.79, "H293": 0.39, "H294": 0.4, "O208": -0.9, "Hf250": 1.6}}, "top": {"iao_charges": {"O292": -0.77, "H293": 0.39, "H294": 0.41, "O208": -0.74, "Hf250": 1.58}}, "end": {"iao_charges": {"O292": -0.77, "H293": 0.39, "H294": 0.4, "O208": -0.75, "Hf250": 1.59}}}, "ends_in_HSE06": {"start": [{"atom": "O292", "bonds_angstrom": {"H294": 0.96, "H293": 0.964}, "bond_angles_degrees": [106.4]}, {"atom": "H293", "bonds_angstrom": {"O292": 0.964}}, {"atom": "H294", "bonds_angstrom": {"O292": 0.96}}, {"atom": "O208", "bonds_angstrom": {"Si145": 1.657, "Si125": 1.679, "Hf250": 2.731}, "bond_angles_degrees": [86.5, 120.4, 146.1]}, {"atom": "Hf250", "bonds_angstrom": {"O197": 2.012, "O232": 2.154, "O216": 2.173, "O260": 2.2, "N181": 2.252, "O171": 2.285, "O284": 2.41, "O208": 2.731}}], "end": [{"atom": "O292", "bonds_angstrom": {"H293": 0.959, "Hf250": 2.181, "Hf123": 2.191}, "bond_angles_degrees": [95.9, 115.1, 124.8]}, {"atom": "H293", "bonds_angstrom": {"O292": 0.959}}, {"atom": "H294", "bonds_angstrom": {"O208": 1.0}}, {"atom": "O208", "bonds_angstrom": {"H294": 1.0, "Si145": 1.767, "Si125": 1.831}, "bond_angles_degrees": [100.5, 108.3, 122.8]}, {"atom": "Hf250", "bonds_angstrom": {"O197": 1.985, "O232": 2.122, "O292": 2.181, "O171": 2.206, "O216": 2.208, "O260": 2.253, "N181": 2.511, "O284": 2.708}}]}, "near_atoms_in_HSE06_angstrom": {"start": {"H294": [1.19, -4.57, -1.86], "O208": [-0.05, -1.07, -0.59], "O284": [0.02, 0.45, 2.14], "Si145": [-0.38, -0.06, -1.86], "Si125": [-1.29, -1.86, 0.21], "O161": [0.88, 0.94, -2.11], "O213": [-1.51, 0.98, -1.37], "N181": [-0.73, -2.07, 1.82], "O244": [-2.6, -0.92, 0.07], "Hf250": [1.43, -1.45, 1.67], "Si279": [1.28, 1.43, 2.37], "O216": [2.45, 0.47, 1.78], "O171": [2.84, -1.36, -0.12], "H293": [2.67, -4.8, -1.52], "O292": [1.82, -5.25, -1.6], "O106": [-1.12, -1.04, -2.98], "N254": [-1.41, -3.47, -0.25], "O193": [1.7, 3.06, -0.75], "O102": [2.48, -1.92, -2.75], "O260": [0.91, -1.46, 3.81], "Si267": [3.46, -2.03, -1.47], "Si258": [1.25, 3.96, 0.5], "Hf123": [-0.57, -4.25, 1.62], "O232": [1.47, -3.56, 1.25], "O197": [3.23, -1.9, 2.45], "O134": [0.01, 4.95, 0.57], "O209": [4.02, -3.57, -1.11], "O98": [1.14, -3.35, -4.23], "N137": [5.24, 1.65, 2.03], "Si189": [2.29, -4.75, 2.03], "O105": [-0.56, -5.01, -3.24], "Hf149": [4.46, 3.71, 1.77], "O121": [3.64, -4.45, 2.79], "O142": [1.02, -5.24, 2.92]}, "top, those over 0.1 Å from the start": {"H294": [0.0, 0.0, 0.0], "O208": [-0.29, -0.68, -0.65], "O284": [-0.1, 0.71, 2.1], "Si145": [-0.64, 0.26, -2.13], "Si125": [-1.54, -1.64, 0.27], "O161": [0.73, 1.17, -2.05], "O213": [-1.79, 1.22, -1.56], "N181": [-0.82, -1.9, 1.78], "O244": [-2.74, -0.59, 0.11], "Hf250": [1.56, -1.78, 1.67], "O216": [2.4, 0.22, 1.86], "H293": [0.68, -3.05, -0.71], "O292": [0.93, -3.26, 0.19], "O106": [-1.3, -0.98, -2.99], "N254": [-1.67, -3.18, -0.35], "O193": [1.52, 3.56, -0.97], "O102": [2.35, -1.96, -2.72], "Hf123": [-0.66, -4.09, 1.44], "O232": [1.21, -3.72, 2.42], "O197": [3.36, -2.19, 2.41], "O134": [-0.04, 4.95, 0.78], "O98": [1.08, -3.28, -4.33], "N137": [5.38, 1.24, 2.07], "Si189": [2.18, -4.99, 2.43], "O105": [-0.61, -4.91, -3.32], "Hf149": [4.34, 4.19, 1.82], "O121": [3.71, -4.76, 2.85], "O142": [1.31, -6.07, 3.18]}, "end, those over 0.1 Å from the start": {"H294": [-0.12, 0.02, 0.21], "O208": [-0.33, -0.64, -0.51], "O284": [0.02, 0.51, 1.96], "Si145": [-0.62, 0.26, -2.01], "Si125": [-1.62, -1.64, 0.31], "O161": [0.74, 1.17, -2.0], "O213": [-1.78, 1.24, -1.52], "N181": [-0.95, -1.94, 1.83], "O244": [-2.8, -0.57, 0.12], "Hf250": [1.54, -1.71, 1.69], "Si279": [1.36, 1.35, 2.28], "O216": [2.5, 0.27, 1.88], "H293": [0.63, -2.97, -0.69], "O292": [0.89, -3.18, 0.21], "O106": [-1.25, -0.95, -2.94], "N254": [-1.69, -3.16, -0.36], "O193": [1.54, 3.58, -0.97], "O102": [2.35, -1.92, -2.71], "Hf123": [-0.68, -4.07, 1.45], "O232": [1.2, -3.68, 2.41], "O197": [3.34, -2.16, 2.41], "O134": [-0.06, 4.98, 0.75], "O98": [1.1, -3.28, -4.31], "N137": [5.42, 1.23, 2.07], "Si189": [2.16, -4.95, 2.42], "O105": [-0.6, -4.91, -3.31], "Hf149": [4.33, 4.23, 1.81], "O121": [3.69, -4.72, 2.84], "O142": [1.3, -6.04, 3.17]}}, "other_routes_in_r²SCAN": ["Its top lies 0.74 eV under the given one's, and in it O171–H294 also forms, Si279–O292 also forms and O208–H294 doesn't change as named.", "Its end relaxed to the start's bonds, or most of the way.", "Its end relaxed to the start's bonds, or most of the way.", "Its end relaxed to the start's bonds, or most of the way."], "run_times": ["r²SCAN relaxation in our DFT code (291 atoms): 240 s on 16 vCPUs (AMD EPYC).", "r²SCAN single point with a search for lower states in our DFT code (291 atoms): 420 s on 32 vCPUs (AMD EPYC).", "sketches of the reaction's routes from a model of springs, 2 runs: 4 to 5 s each on 2 vCPUs (AMD EPYC).", "searches for saddles and their ends with a learned potential, and not DFT, 2 runs (294 atoms): 62 to 88 s each on one shared H100.", "r²SCAN single point in our DFT code, 13 runs (294 atoms): 72 to 263 s each on 16 vCPUs (AMD EPYC, Intel Xeon).", "r²SCAN relaxation of a reaction's end in our DFT code, 13 runs (294 atoms): 315 to 1,793 s each on 16 vCPUs (AMD EPYC, AMD EPYC 9755, Intel Xeon).", "search of the reaction's routes with the learned potential PET-MAD, 2 runs (294 atoms): 730 to 956 s each on 16 vCPUs (AMD EPYC, Intel Xeon).", "r²SCAN relaxation of a reaction's end in our DFT code, 13 runs (294 atoms): 17 to 57 s each on one H100.", "r²SCAN elastic band in our DFT code, 2 runs (294 atoms): 88 to 187 s each on one H100.", "r²SCAN single point with a search for lower states in our DFT code, 3 runs (294 atoms): 23 to 40 s each on one H100.", "HSE06 relaxation in our DFT code (291 atoms): 523 s on 32 vCPUs (AMD EPYC).", "HSE06 single point with a search for lower states in our DFT code (291 atoms): 76 s on one H200.", "HSE06 relaxation of a reaction's end in our DFT code, 2 runs (294 atoms): 34 to 39 s each on one H100.", "HSE06 elastic band in our DFT code (294 atoms): 298 s on one H100.", "HSE06 single point with a search for lower states in our DFT code, 3 runs (294 atoms): 74 to 81 s each on one H100.", "HISS single point with a search for lower states in our DFT code, 3 runs (294 atoms): 98 to 112 s each on one H100.", "HISS single point with a search for lower states in our DFT code (291 atoms): 112 s on one H200.", "RPBE single point with a search for lower states in our DFT code, 4 runs (291 to 294 atoms): 13 to 20 s each on one H100.", "r²SCAN+rVV10 single point with a search for lower states in our DFT code, 4 runs (291 to 294 atoms): 23 to 28 s each on one H100.", "r²SCAN displacements of hydrogen in our DFT code, 3 runs (294 atoms): 330 to 577 s each on 16 vCPUs (AMD EPYC, Intel Xeon).", "r²SCAN elastic band in our DFT code, 2 runs (294 atoms): 2,018 to 2,745 s each on 32 vCPUs (AMD EPYC)."]}